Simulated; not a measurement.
{"formula": "Ca2MgMoO6", "space_group": "C2/m", "property": "infrared spectrum", "method": {"name": "r²SCAN, from the harmonic vibrations at Γ and the Born charges", "program": "dft", "known_error": "In our tests of r²SCAN on 200 measured infrared and Raman lines of 41 crystals, half of the frequencies were within 1.6% and nine in ten within 7%, soft ones worst, but no intensity was compared with a measurement."}, "notes": ["By symmetry, the optical modes are 7Ag + 5Bg, seen in Raman spectra alone; and 6Au + 9Bu, seen in infrared spectra alone.", "Only a few kinds of bond are examined in naming a mode's motion, so it may also stretch others.", "The lines are at their harmonic, transverse frequencies. Stability away from Γ wasn't calculated. Intensities are areas, averaged over directions and for a mole of the formula as it's written. A relative one has the largest as 100, and is null where symmetry forbids the line. Brackets give the direction of the field that is absorbed. Only the main shares of the kinetic energy are given.", "The remaining notes are on the crystal's structure and ground state.", "The gap in r²SCAN is typically 20 to 30% too narrow, by our tests."], "caution": "Some of these results are doubtful; see the notes after them.", "structure": {"cell": {"a": 9.425, "b": 5.474, "c": 5.479, "beta": 125.19}, "sites": [["Ca", "4i", 0.2498, 0, 0.7332], ["Mg", "2a", 0, 0, 0], ["Mo", "2d", 0, 0.5, 0.5], ["O", "4i", 0.2617, 0, 0.1668], ["O", "8j", 0.052, 0.2561, 0.312]], "relaxed_in": "r²SCAN", "starting_structure": "a calculated one from the Alexandria database"}, "values": {"infrared_active_lines": 15, "strongest_line_cm-1": 321, "its_intensity_km_per_mol": 1532, "total_intensity_km_per_mol": 11327, "highest_polar_longitudinal_frequency_cm-1": 796, "lines": [{"frequency_cm-1": 90, "symmetry": "Au (∥ b)", "relative_intensity": 42, "raman_active": false, "kinetic_energy": "O 53%, Ca 44%"}, {"frequency_cm-1": 93, "symmetry": "Bg", "relative_intensity": null, "raman_active": true, "kinetic_energy": "O 67%, Ca 33%"}, {"frequency_cm-1": 112, "symmetry": "Bg", "relative_intensity": null, "raman_active": true, "kinetic_energy": "O 99%"}, {"frequency_cm-1": 187, "symmetry": "Bu (⊥ b)", "relative_intensity": 58, "raman_active": false, "kinetic_energy": "Ca 68%, O 24%"}, {"frequency_cm-1": 201, "symmetry": "Ag", "relative_intensity": null, "raman_active": true, "kinetic_energy": "Ca 100%"}, {"frequency_cm-1": 201, "symmetry": "Bg", "relative_intensity": null, "raman_active": true, "kinetic_energy": "Ca 64%, O 36%"}, {"frequency_cm-1": 220, "symmetry": "Ag", "relative_intensity": null, "raman_active": true, "kinetic_energy": "Ca 81%, O 19%"}, {"frequency_cm-1": 241, "symmetry": "Au (∥ b)", "relative_intensity": 3, "raman_active": false, "kinetic_energy": "O 65%, Ca 27%"}, {"frequency_cm-1": 242, "symmetry": "Bu (⊥ b)", "relative_intensity": 17, "raman_active": false, "kinetic_energy": "Ca 69%, Mo 18%"}, {"frequency_cm-1": 250, "symmetry": "Au (∥ b)", "relative_intensity": 39, "raman_active": false, "kinetic_energy": "O 94%"}, {"frequency_cm-1": 282, "symmetry": "Bu (⊥ b)", "relative_intensity": 97, "raman_active": false, "kinetic_energy": "O 39%, Mg 38%, Mo 20%"}, {"frequency_cm-1": 298, "symmetry": "Ag", "relative_intensity": null, "raman_active": true, "kinetic_energy": "O 81%, Ca 19%"}, {"frequency_cm-1": 314, "symmetry": "Au (∥ b)", "relative_intensity": 70, "raman_active": false, "kinetic_energy": "O 60%, Mo 33%"}, {"frequency_cm-1": 321, "symmetry": "Bu (⊥ b)", "relative_intensity": 100, "raman_active": false, "kinetic_energy": "O 47%, Mg 27%, Mo 25%"}, {"frequency_cm-1": 354, "symmetry": "Bu (⊥ b)", "relative_intensity": 10, "raman_active": false, "kinetic_energy": "O 82%"}, {"frequency_cm-1": 381, "symmetry": "Bu (⊥ b)", "relative_intensity": 46, "raman_active": false, "kinetic_energy": "Mg 43%, O 34%, Mo 22%", "motion": "stretches Mg–O"}, {"frequency_cm-1": 390, "symmetry": "Au (∥ b)", "relative_intensity": 3, "raman_active": false, "kinetic_energy": "Mg 80%, Mo 18%", "motion": "stretches Mg–O"}, {"frequency_cm-1": 409, "symmetry": "Bu (⊥ b)", "relative_intensity": 15, "raman_active": false, "kinetic_energy": "Mg 66%, Mo 22%", "motion": "stretches Mg–O"}, {"frequency_cm-1": 443, "symmetry": "Bg", "relative_intensity": null, "raman_active": true, "kinetic_energy": "O 99%"}, {"frequency_cm-1": 465, "symmetry": "Ag", "relative_intensity": null, "raman_active": true, "kinetic_energy": "O 100%"}, {"frequency_cm-1": 482, "symmetry": "Ag", "relative_intensity": null, "raman_active": true, "kinetic_energy": "O 100%"}, {"frequency_cm-1": 573, "symmetry": "Ag", "relative_intensity": null, "raman_active": true, "kinetic_energy": "O 100%", "motion": "stretches Mo–O"}, {"frequency_cm-1": 575, "symmetry": "Bg", "relative_intensity": null, "raman_active": true, "kinetic_energy": "O 100%", "motion": "stretches Mo–O and Mg–O"}, {"frequency_cm-1": 601, "symmetry": "Bu (⊥ b)", "relative_intensity": 81, "raman_active": false, "kinetic_energy": "O 93%", "motion": "stretches Mo–O"}, {"frequency_cm-1": 610, "symmetry": "Au (∥ b)", "relative_intensity": 87, "raman_active": false, "kinetic_energy": "O 95%", "motion": "stretches Mo–O"}, {"frequency_cm-1": 648, "symmetry": "Bu (⊥ b)", "relative_intensity": 73, "raman_active": false, "kinetic_energy": "O 95%", "motion": "stretches Mo–O"}, {"frequency_cm-1": 820, "symmetry": "Ag", "relative_intensity": null, "raman_active": true, "kinetic_energy": "O 100%", "motion": "stretches Mo–O and Mg–O"}]}, "ground_state": {"method": "r²SCAN", "program": "dft", "energy_above_hull_meV_per_atom": 20, "magnetic_order": "none"}, "notes_on_the_results": {"notes": ["The second strongest line, at 282 cm⁻¹, is 97% as strong as the strongest, so a small error could make them change places.", "The Born charges, as means over directions and each element's atoms, are 2.48 for Ca, 2.81 for Mg, 7.09 for Mo and −2.48 for O. A line's dipole needn't follow from the mean Born charges, since their principal values run from −4.00 to −1.65 for O.", "The remaining notes are on the crystal's structure and ground state.", "Another structure of this formula, one from Alexandria in space group P2_1/c, lies 20 meV per atom below the crystal."]}, "run_times": {"this_property": ["r²SCAN DFPT Γ-point phonons, permittivity and Born charges with their ground state (10 atoms, 5×5×5 k-mesh, further k-points of its own for the field's response): 14 s on 16 vCPUs (AMD EPYC)."]}}